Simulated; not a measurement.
{"material": "amorphous SiO₂/largely crystalline HfO₂ with an oxide layer of 75% Ho and 25% Nb", "family": "dipole layers between amorphous silica and largely crystalline hafnia", "design": {"dopant": "Nb", "codopant": "Ho", "share": 75}, "added_cations_1e14_per_cm2": {"Ho": 5.44, "Nb": 1.81}, "method": "Learned potentials made this structure. NEP89 quenched the two films, and PET-MAD relaxed them, and then, with every mass set to 25 u, melted the middle of the stack at 5000 K, held it at 3200 K for 4.5 ps, cooled it to 1400 K in 9 ps and then to 100 K, and relaxed it. r²SCAN in our DFT code at 500 eV (PAW, Γ point, dipole correction) then relaxed it for up to 12 steps, towards 0.12 eV/Å. Atoms tagged 0 stayed where the potentials put them, and those tagged 2 moved as one body. The undoped stacks' and crystalline oxides' values were calculated beforehand in our DFT code, with the same PAW files. A threshold shift is the vacuum step of a blank, which is the same stack with a layer of HfO₂, less this stack's. The learned potential is poor for open 4f shells, so it melted Y in place of Ho, and only the DFT relaxation tells the two apart. There Ho is trivalent, with its 4f electrons held in the core, so their levels are left out of the gap.", "check_against_measurements": "This method missed its check: for six elements, differences between mean shifts were 0.32 V off, where 0.25 was allowed and predicting no change gives 0.44. That supports a large change's direction, and not its size. The other quantities are unchecked. No measured shift was compared for Ho. No measured shift was compared for Nb.", "limits": "There is no silicon channel, gate metal or fixed charge, and the layer was put at the interface by hand. The potentials have no explicit long-range electrostatics. PET-MAD's energies favour large dipoles more than r²SCAN's do, so it probably exaggerates differences between layers. The slab's free faces can set its gap. The melt's height is fixed by an assumed volume for each oxide, which the added thickness mostly repeats.", "note": "This is one small glass. Its step scatters from glass to glass by 0.6 to 1.2 V, depending on the layer, so only the mean of many is a prediction. A state's shares are as our DFT code divides it among the atoms, and another division would give other shares.", "caution": "Some of these results are doubtful; see the notes after them.", "zero_of_the_shifts": "The blank only adds HfO₂ to HfO₂, which should shift nothing, yet its vacuum step lies 0.26 ± 0.05 V from that of the stack with no layer, for an unknown cause. So the zero of these shifts is unsure by about that much, and those from the blank were mostly more negative than the measured ones.", "threshold_shift_of_all_cells_V": {"mean": -0.393, "standard_error": 0.077, "cells": 127, "mean_from_the_stack_with_no_layer": -0.137}, "r2SCAN": {"vacuum_step_hafnia_less_silica_eV": 0.053, "slab_gap_eV": 2.954, "highest_filled_state_shares": {"O": 0.95, "Si": 0.0, "Hf": 0.05, "Nb": 0.0, "Ho": 0.0}, "lowest_empty_state_shares": {"O": 0.33, "Si": 0.01, "Hf": 0.03, "Nb": 0.63, "Ho": 0.01}, "threshold_shift_V": -1.67, "largest_force_left_eV_per_angstrom": 0.086, "dopants": {"Ho": {"effective_coordination_number": 5.25, "oxygen_bond_angstrom": 2.24, "share_of_its_oxygens_on_Si": 0.43, "share_of_its_oxygens_on_Hf": 0.7}, "Nb": {"effective_coordination_number": 4.74, "oxygen_bond_angstrom": 1.912, "share_of_its_oxygens_on_Si": 0.33, "share_of_its_oxygens_on_Hf": 0.44}}, "Si_O_Si_bridges": 40, "oxygens_on_one_Si": 15, "O_O_bonds": 0}, "structure_from_the_learned_potentials": {"cell_angstrom": [10.5, 10.5, 29.0], "elements": "O O O O Si O Si O O O O O Si O O Si Si Si O Si Si O O O Si O Si O O Si O O O Si O O O O O Si Si O O Si O O O O O Si Si O O O O O O Si Si O Si O O O Si Si O O Si O O Si O O Hf Hf O O O O O O O O O Hf Hf O Hf O Hf Hf Hf Hf O O Hf O Hf O O O O O O O O Hf Hf O Hf Hf Hf O O O Hf O O O O O O Hf O Hf O O O O O O Hf Hf O O O Hf O O O O Hf Hf O O O Nb O O O O Ho Ho O O O O Ho Ho Ho O Ho O Nb O", "tags": "1011000011011110101110010000111011011111000100010111010000001110010100101121121211222112121112222122121112122222112222212112111112122121111222121111111111111111111111", "positions_angstrom": [[7.242, 8.713, 13.931], [8.443, 6.073, 7.649], [6.01, 5.037, 11.83], [5.821, 10.119, 11.98], [9.724, 2.888, 8.131], [2.887, 0.908, 7.835], [4.263, 3.494, 6.803], [10.034, 6.24, 5.64], [0.873, 8.745, 9.937], [0.739, 0.667, 11.458], [4.219, 4.968, 6.136], [9.887, 6.607, 10.109], [3.568, 1.74, 9.088], [4.098, 7.483, 10.64], [2.166, 4.466, 15.296], [7.697, 0.242, 5.66], [2.294, 1.018, 11.764], [8.454, 5.959, 6.016], [6.875, 1.673, 10.649], [3.314, 5.538, 14.89], [5.479, 5.301, 13.335], [3.634, 6.554, 7.998], [2.22, 6.694, 5.834], [8.902, 1.177, 12.17], [1.938, 1.7, 6.749], [7.77, 4.581, 5.426], [6.352, 8.117, 5.92], [4.83, 7.526, 5.776], [7.751, 5.244, 9.943], [6.004, 0.324, 10.522], [8.244, 3.514, 11.792], [3.028, 2.708, 6.047], [8.926, 8.842, 8.801], [9.068, 5.632, 9.087], [8.655, 2.882, 6.943], [9.197, 2.094, 9.509], [4.982, 9.606, 14.528], [3.885, 4.922, 13.476], [2.692, 1.908, 10.432], [8.391, 2.123, 10.926], [7.491, 9.409, 8.304], [9.236, 10.458, 5.217], [0.541, 7.594, 7.734], [10.134, 0.1, 12.481], [6.641, 9.567, 5.188], [3.904, 3.24, 8.395], [10.012, 4.357, 8.765], [6.747, 9.703, 9.669], [6.643, 8.289, 7.503], [3.296, 6.786, 9.521], [7.619, 5.044, 11.542], [5.363, 6.888, 13.756], [7.672, 0.173, 7.295], [1.86, 6.236, 9.846], [0.144, 10.117, 7.502], [0.609, 8.67, 5.333], [5.844, 3.1, 6.632], [0.024, 8.908, 8.582], [0.727, 7.261, 6.134], [7.322, 1.73, 5.108], [0.786, 7.235, 10.654], [1.77, 9.703, 16.416], [1.301, 7.336, 12.153], [1.306, 0.767, 5.577], [0.179, 10.134, 5.871], [6.285, 9.946, 13.527], [0.671, 2.4, 7.55], [8.356, 6.013, 12.545], [3.73, 6.478, 6.4], [7.495, 7.1, 5.374], [4.768, 0.795, 9.608], [7.357, 3.101, 6.015], [9.893, 5.403, 20.218], [10.426, 8.93, 20.224], [7.343, 7.193, 23.464], [3.81, 2.07, 18.241], [3.985, 1.656, 16.274], [8.491, 1.944, 23.891], [7.58, 4.502, 18.11], [8.817, 3.695, 22.078], [8.472, 4.01, 15.928], [9.396, 7.344, 18.147], [3.241, 5.44, 23.889], [0.844, 3.691, 21.886], [0.804, 8.943, 23.844], [0.665, 0.21, 19.708], [0.73, 3.902, 19.716], [8.492, 8.942, 23.892], [5.645, 0.665, 16.015], [6.092, 3.696, 21.879], [6.264, 0.244, 19.802], [3.681, 9.218, 18.489], [0.576, 6.999, 19.687], [7.344, 3.694, 23.465], [3.247, 8.947, 23.888], [6.051, 8.945, 23.833], [4.683, 8.946, 22.358], [2.501, 0.427, 18.932], [9.935, 8.944, 22.369], [3.246, 1.944, 23.888], [2.398, 3.37, 18.696], [3.563, 3.694, 22.071], [7.461, 1.813, 19.124], [7.632, 9.462, 19.317], [7.163, 6.456, 16.265], [3.567, 7.194, 22.078], [10.023, 0.066, 17.971], [4.682, 1.946, 22.358], [7.346, 0.192, 23.465], [0.802, 1.945, 23.846], [9.934, 1.945, 22.37], [2.096, 3.692, 23.468], [8.559, 9.076, 17.667], [0.873, 5.853, 17.807], [8.816, 7.197, 22.073], [6.046, 5.445, 23.836], [2.096, 7.194, 23.469], [6.093, 7.192, 21.877], [0.845, 7.197, 21.885], [6.665, 2.366, 16.39], [3.566, 0.196, 22.072], [10.429, 1.977, 20.207], [5.132, 0.284, 18.045], [2.101, 0.193, 23.47], [6.354, 4.319, 14.316], [9.394, 5.476, 17.129], [6.91, 9.412, 16.515], [10.06, 6.347, 15.466], [4.886, 1.957, 20.101], [0.799, 5.448, 23.837], [10.063, 3.624, 18.024], [8.489, 5.446, 23.888], [4.68, 5.443, 22.36], [6.331, 4.503, 16.422], [6.05, 1.947, 23.832], [4.756, 9.194, 20.123], [4.835, 5.372, 20.184], [8.512, 2.481, 17.528], [1.944, 5.527, 20.138], [8.819, 0.194, 22.079], [0.845, 0.193, 21.889], [6.094, 0.193, 21.879], [5.849, 7.814, 15.615], [9.93, 5.447, 22.364], [9.789, 8.96, 15.805], [2.399, 2.066, 13.042], [9.049, 1.316, 15.966], [0.248, 0.158, 15.914], [4.525, 8.103, 17.09], [6.708, 0.897, 14.149], [9.644, 9.115, 12.404], [1.244, 1.875, 16.044], [6.294, 3.828, 19.748], [9.109, 7.558, 13.786], [2.182, 7.906, 18.677], [4.491, 5.584, 16.041], [4.96, 3.79, 17.923], [3.041, 10.15, 12.114], [3.333, 8.14, 12.724], [8.191, 2.67, 14.23], [1.177, 7.546, 16.358], [0.224, 0.402, 13.996], [3.445, 5.465, 18.621], [10.356, 3.254, 13.918], [1.483, 2.862, 14.507], [2.678, 7.029, 14.744]]}, "structure_after_r2SCAN": {"cell_angstrom": [10.5, 10.5, 29.0], "elements": "O O O O Si O Si O O O O O Si O O Si Si Si O Si Si O O O Si O Si O O Si O O O Si O O O O O Si Si O O Si O O O O O Si Si O O O O O O Si Si O Si O O O Si Si O O Si O O Si O O Hf Hf O O O O O O O O O Hf Hf O Hf O Hf Hf Hf Hf O O Hf O Hf O O O O O O O O Hf Hf O Hf Hf Hf O O O Hf O O O O O O Hf O Hf O O O O O O Hf Hf O O O Hf O O O O Hf Hf O O O Nb O O O O Ho Ho O O O O Ho Ho Ho O Ho O Nb O", "tags": "1011000011011110101110010000111011011111000100010111010000001110010100101121121211222112121112222122121112122222112222212112111112122121111222121111111111111111111111", "positions_angstrom": [[6.975, 8.913, 13.804], [8.443, 6.073, 7.649], [5.723, 5.208, 11.582], [5.571, 10.162, 11.824], [9.724, 2.888, 8.131], [2.887, 0.908, 7.835], [4.263, 3.494, 6.803], [10.034, 6.24, 5.64], [0.861, 8.738, 9.93], [0.576, 0.863, 11.33], [4.219, 4.968, 6.136], [9.837, 6.595, 10.105], [3.536, 1.763, 9.069], [3.97, 7.647, 10.584], [1.889, 4.673, 15.1], [7.697, 0.242, 5.66], [2.13, 1.185, 11.708], [8.454, 5.959, 6.016], [6.741, 1.726, 10.54], [2.957, 5.797, 14.642], [5.14, 5.535, 13.072], [3.634, 6.554, 7.998], [2.22, 6.694, 5.834], [8.736, 1.308, 12.123], [1.938, 1.7, 6.749], [7.77, 4.581, 5.426], [6.352, 8.117, 5.92], [4.83, 7.526, 5.776], [7.657, 5.267, 9.833], [5.919, 0.35, 10.417], [7.968, 3.611, 11.704], [3.028, 2.708, 6.047], [8.923, 8.83, 8.78], [9.041, 5.618, 9.081], [8.655, 2.882, 6.943], [9.104, 2.145, 9.488], [4.65, 9.763, 14.302], [3.516, 5.274, 13.178], [2.662, 2.001, 10.384], [8.231, 2.215, 10.862], [7.491, 9.409, 8.304], [9.236, 10.458, 5.217], [0.541, 7.594, 7.734], [10.013, 0.278, 12.392], [6.641, 9.567, 5.188], [3.904, 3.24, 8.395], [10.012, 4.357, 8.765], [6.767, 9.733, 9.666], [6.643, 8.289, 7.503], [3.245, 6.829, 9.503], [7.352, 5.144, 11.413], [5.103, 7.127, 13.492], [7.672, 0.173, 7.295], [1.828, 6.228, 9.822], [0.144, 10.117, 7.502], [0.609, 8.67, 5.333], [5.844, 3.1, 6.632], [0.024, 8.908, 8.582], [0.727, 7.261, 6.134], [7.322, 1.73, 5.108], [0.743, 7.22, 10.63], [1.376, 9.92, 16.394], [1.208, 7.358, 12.122], [1.306, 0.767, 5.577], [0.179, 10.134, 5.871], [6.004, 10.11, 13.375], [0.671, 2.4, 7.55], [8.042, 6.14, 12.414], [3.73, 6.478, 6.4], [7.495, 7.1, 5.374], [4.707, 0.754, 9.473], [7.357, 3.101, 6.015], [9.358, 5.745, 19.85], [9.898, 9.297, 19.822], [6.739, 7.555, 23.102], [3.241, 2.392, 17.86], [3.551, 2.025, 15.833], [7.887, 2.306, 23.529], [7.125, 4.676, 17.839], [8.213, 4.057, 21.716], [8.05, 4.246, 15.649], [8.968, 7.643, 17.849], [2.637, 5.802, 23.527], [0.239, 4.053, 21.524], [0.2, 9.305, 23.482], [0.145, 0.604, 19.421], [0.226, 4.259, 19.385], [7.888, 9.304, 23.53], [5.168, 0.95, 15.706], [5.488, 4.058, 21.517], [5.66, 0.527, 19.453], [3.08, 9.525, 18.083], [0.072, 7.335, 19.386], [6.739, 4.056, 23.103], [2.643, 9.309, 23.526], [5.447, 9.307, 23.471], [4.079, 9.308, 21.996], [1.959, 0.792, 18.636], [9.331, 9.306, 22.007], [2.642, 2.306, 23.526], [1.92, 3.733, 18.403], [2.958, 4.056, 21.709], [6.907, 2.052, 18.808], [7.073, 9.727, 19.101], [6.8, 6.662, 16.073], [2.963, 7.556, 21.716], [9.415, 0.517, 17.721], [4.078, 2.308, 21.996], [6.742, 0.554, 23.103], [0.198, 2.307, 23.484], [9.33, 2.307, 22.008], [1.492, 4.054, 23.106], [8.087, 9.376, 17.507], [0.387, 6.082, 17.538], [8.211, 7.559, 21.711], [5.442, 5.806, 23.474], [1.492, 7.556, 23.107], [5.489, 7.554, 21.515], [0.241, 7.558, 21.523], [6.288, 2.567, 16.107], [2.962, 0.558, 21.71], [9.847, 2.347, 19.86], [4.555, 0.593, 17.663], [1.497, 0.555, 23.108], [5.947, 4.504, 14.046], [8.898, 5.724, 16.867], [6.482, 9.661, 16.322], [9.647, 6.595, 15.222], [4.31, 2.283, 19.715], [0.194, 5.81, 23.475], [9.597, 3.886, 17.697], [7.885, 5.808, 23.526], [4.076, 5.805, 21.998], [5.919, 4.698, 16.144], [5.446, 2.308, 23.47], [4.119, 9.556, 19.757], [4.316, 5.675, 19.829], [8.098, 2.662, 17.284], [1.436, 5.86, 19.865], [8.215, 0.556, 21.717], [0.241, 0.555, 21.527], [5.49, 0.555, 21.517], [5.466, 8.005, 15.45], [9.326, 5.809, 22.002], [9.426, 9.237, 15.616], [2.21, 2.268, 12.942], [8.717, 1.585, 15.616], [-0.138, 0.406, 15.775], [4.076, 8.358, 16.833], [6.354, 1.101, 13.906], [9.567, 9.273, 12.333], [0.904, 2.097, 16.017], [5.732, 4.077, 19.405], [8.76, 7.743, 13.593], [1.726, 8.084, 18.354], [4.191, 5.899, 15.723], [4.466, 4.059, 17.566], [2.823, 10.303, 12.066], [3.16, 8.31, 12.626], [7.865, 2.869, 14.028], [0.736, 7.756, 16.135], [0.139, 0.622, 13.878], [2.918, 5.797, 18.329], [10.123, 3.376, 13.801], [1.235, 2.996, 14.419], [2.32, 7.29, 14.598]]}, "notes_on_the_results": {"known_limit": "Where our DFT code holds a lanthanide's 4f shell in the core, it uses pslibrary's PAW files with an added f projector. That projector was set by agreement with VASP, so a repeat in VASP isn't wholly independent. "}, "run_times": ["melt and quench of 2 cells with the learned potential PET-MAD, 64 runs (166 atoms): 2,017 to 4,886 s each on 4 vCPUs (AMD EPYC, Intel Xeon).", "r²SCAN relaxation in our DFT code, 128 runs (166 atoms): 128 to 1,450 s each on 16 vCPUs (AMD EPYC, Intel Xeon).", "HSE06 single point in our DFT code, 4 runs (166 atoms): 413 to 630 s each on 16 vCPUs (AMD EPYC)."]}